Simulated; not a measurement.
{"formula": "Ti3Se4", "space_group": "C2/m", "property": "dilute substitutional solute", "of": {"solute": "B", "on_the_site_of": "Se"}, "method": {"name": "r²SCAN supercell, relaxed in a fixed cell and corrected for its strain", "program": "dft", "known_error": "In pure non-magnetic metals, plain r²SCAN missed 22 measured heats of solution by 0.13 eV on average and up to 0.5, 32 changes of volume by 0.6 Å³ and up to 3.8, with transition metals' the worst, and 18 bindings with a vacancy by 0.07 eV and up to 0.2, and all three heats at saturation were 0.3 to 0.7 eV too high; no compound was checked; no magnet was checked in this functional."}, "notes": ["One atom of B took the place of one of Se in an antiferromagnetic supercell of 70 atoms that repeats every 11.4 Å, and the atoms were relaxed in the fixed cell. Each of two unlike sites was calculated.", "An element's sites are numbered in the order in which the structure lists them.", "The remaining notes are on the crystal's structure and ground state.", "A real form can lie above another if it is made at high pressure or temperature. DFT can also misrank two forms, as r²SCAN puts rutile above anatase, and hcp Co above bcc.", "Without a U, r²SCAN can turn an insulating sulfide or selenide with moments into a metal, as r²SCAN did GaV₄S₈ in our tests, though most such metals had no gap in HSE06 either.", "r²SCAN can give a metal moments that are too large, or that the real one lacks, and can choose the wrong order."], "caution": "The crystal's structure or ground state is in some doubt; see the notes after the results.", "structure": {"cell": {"a": 13.638, "b": 3.614, "c": 6.459, "beta": 117.57}, "sites": [["Ti", "2a", 0, 0, 0], ["Ti", "4i", 0.2523, 0, 0.2944], ["Se", "4i", 0.1133, 0, 0.4523], ["Se", "4i", 0.3656, 0, 0.0292]], "relaxed_in": "r²SCAN", "starting_structure": "a calculated one from the Materials Project"}, "values": {"replaces": "Se", "site": ["Se", "4i", 0.3656, 0, 0.0292], "heat_of_solution_from_its_element_eV": 1.07, "chemical_potential_of_the_replaced_atom_for_that_heat_from_its_element_eV": -1.81, "heat_of_solution_at_saturation_eV": 2.37, "change_of_volume_Å3_per_solute_atom": -12.1}, "ground_state": {"method": "r²SCAN", "program": "dft", "energy_above_hull_meV_per_atom": 10, "magnetic_order": "antiferromagnetic", "kind_of_order_is_decided_in_this_method": false}, "notes_on_the_results": {"notes": ["Its heat of solution on Se2 is 1.07 eV, counted from α-rhombohedral B (space group R-3m). That is for the growth of the host that favours the solute most, with a chemical potential, counted from the element at 0 K, of −1.81 eV for Se, in equilibrium with solid TiSe (structure by analogy). The heat would be 1.39 eV on Se1. At saturation the heat on Se2 is 2.37 eV, with chemical potentials, counted from the elements at 0 K, of −1.30 eV for B and −1.81 eV for Se, in equilibrium with solid TiSe (structure by analogy) and solid TiB₂ from the Materials Project. That heat depends on how stable solid TiSe really is, for which only a predicted structure was used. The higher the heat at saturation, the less dissolves there. The other elements' sites weren't calculated, and may be cheaper.", "With the B on Se2, relaxing moves the nearest atoms: 5 Ti by 0.31 to 0.65 Å inwards. The B ends 0.25 Å off the site, and as nearest neighbours has 5 Ti at 2.23 to 2.34 Å. By the cell's stress and the host's bulk modulus, each atom of B would shrink the crystal by 12.1 Å³, or 60% of a mean atom's volume. For the fixed cell's strain, 0.02 eV has been taken off its energy there. The B itself has next to no moment. The cell has a net moment of 1.50 μB.", "On Se1 the B would change the volume by −8.0 Å³, and has 4 Ti at 2.11 to 2.23 Å.", "No site between the atoms was calculated. Each cell was relaxed again after the B had been pushed 0.3 Å off its place, so that no symmetry could hold it. That gained no more than 0.02 eV. A lower form may still have been missed. Zero-point motion and the entropy of vibrations are left out.", "The remaining notes are on the crystal's structure and ground state.", "The crystal lies 10 meV per atom above another structure of this formula, one from the Materials Project in space group P6_3/m.", "The magnetic order is undecided, since the lowest states are too close to rank with confidence."]}, "run_times": {"this_property": ["Choice of a supercell: 2 s on 16 vCPUs (AMD EPYC).", "r²SCAN single point (14 atoms, 625 k-points, spin-polarised): 43 s on 16 vCPUs (AMD EPYC).", "r²SCAN single point, 4 runs (spin-polarised): from 35 s (14 atoms, 625 k-points) to 13 min (70 atoms, 5×5×5 k-mesh) on 16 vCPUs (AMD EPYC), summing to 27 min.", "r²SCAN single point, 2 runs (70 atoms, 5×5×5 k-mesh, spin-polarised): 6.9 to 54 min each on 32 vCPUs (AMD EPYC).", "r²SCAN relaxation in a fixed cell, 6 runs (70 atoms, 18 k-points, spin-polarised): from 5.4 min (4 steps) to 11 min (12 steps) on 16 vCPUs (AMD EPYC), summing to 44 min.", "Together these used 51 vCPU-hours.", "Its runs, timed or not, include those on the perfect crystal, but not any shared ones behind its elements' energies and its competing phases."]}}